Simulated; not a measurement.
{"material": "amorphous Si₆₁La₃₄Al₅ oxynitride with 19% N", "nominal_atomic_percent": {"Al": 1.89, "La": 12.84, "N": 11.83, "O": 50.42, "Si": 23.03}, "how_its_cells_were_made": "The learned potential PET-MAD-S 1.6 cooled 6 melts of about 99 atoms (starting temperature 3700 to 4400 K) at 81 to 97 K/ps, with its pressure corrected to DFT's, to 45% of their starting temperature, and then to 300 K in a few ps. VASP, in r²SCAN+rVV10 without spin, then relaxed each glass's atoms and volume at 0 K. Springs kept the hot anions from pairing. So fast a quench leaves more disorder than a real glass has, and the composition may really crystallise or unmix.", "cell": "Number 4 of 6. One cell's values scatter about the glass's.", "atoms_in_the_cell": {"Al": 3, "La": 13, "N": 12, "O": 52, "Si": 23}, "structure": {"method": "A learned potential's quench, last relaxed in r²SCAN+rVV10 by our DFT code.", "cubic_cell_side_angstrom": 11.166, "positions_angstrom": {"Al": [[10.82, 6.8, 1.05], [1.78, 0.57, 1.02], [2.58, 6.57, 1.59]], "La": [[3.49, 9.17, 11.02], [9.44, 10.01, 2.59], [7.55, 11.07, 6.06], [6.97, 3.11, 10.8], [10.63, 2.23, 5.32], [5.07, 3.18, 6.87], [10.66, 5.93, 6.85], [4.64, 5.65, 9.92], [3.71, 0.51, 4.31], [6.13, 7.23, 2.0], [2.8, 6.91, 5.35], [8.16, 9.61, 9.63], [10.99, 3.84, 0.69]], "N": [[8.26, 5.68, 6.78], [3.95, 10.71, 8.87], [9.77, 4.59, 4.88], [0.49, 3.92, 3.1], [6.75, 5.53, 0.18], [9.82, 10.76, 0.19], [7.47, 0.25, 1.89], [3.16, 2.98, 2.63], [8.57, 3.82, 8.94], [8.53, 1.1, 9.47], [9.08, 2.29, 0.83], [6.32, 10.38, 8.14]], "O": [[11.08, 1.86, 10.35], [4.02, 6.91, 0.62], [1.02, 3.76, 6.66], [5.54, 2.04, 4.57], [1.52, 1.65, 4.34], [5.63, 1.93, 8.84], [1.92, 1.53, 8.65], [5.53, 10.29, 4.95], [3.67, 4.43, 5.14], [6.97, 8.36, 5.84], [8.16, 6.56, 9.22], [10.93, 9.5, 9.28], [7.92, 7.96, 0.31], [7.03, 3.91, 5.11], [7.67, 6.23, 4.23], [2.62, 10.77, 2.26], [1.19, 5.94, 0.75], [7.33, 2.93, 2.62], [1.37, 10.44, 11.1], [9.62, 5.88, 0.11], [7.75, 8.59, 3.38], [8.91, 9.48, 7.44], [6.17, 4.86, 8.36], [0.71, 6.2, 4.8], [4.94, 7.61, 4.32], [2.26, 8.22, 2.01], [5.95, 0.08, 10.71], [0.37, 9.71, 3.13], [5.34, 9.63, 1.45], [4.66, 3.55, 0.28], [1.84, 6.04, 7.53], [0.19, 8.5, 6.96], [0.81, 1.76, 1.79], [10.37, 6.27, 2.65], [2.13, 8.42, 9.11], [9.5, 7.93, 5.34], [3.11, 5.76, 3.03], [3.59, 1.08, 6.66], [5.36, 4.39, 3.13], [3.45, 4.13, 8.2], [0.99, 3.92, 9.18], [8.24, 1.96, 6.81], [4.51, 8.64, 6.75], [5.01, 1.23, 1.73], [2.67, 9.3, 4.45], [9.26, 1.3, 3.52], [1.65, 10.47, 7.47], [10.52, 2.1, 7.88], [9.9, 10.54, 5.38], [2.95, 1.55, 0.23], [5.03, 8.2, 9.35], [10.87, 8.44, 0.59]], "Si": [[0.58, 2.34, 8.93], [8.2, 5.04, 5.27], [5.98, 11.12, 1.24], [1.49, 2.61, 3.03], [3.96, 2.4, 1.15], [7.78, 5.2, 8.29], [8.85, 2.28, 8.29], [1.04, 9.18, 8.26], [6.31, 3.24, 3.81], [5.5, 0.37, 9.14], [5.43, 8.73, 5.35], [8.32, 1.66, 2.24], [4.93, 9.33, 8.2], [9.57, 1.16, 10.81], [10.0, 9.21, 6.28], [7.99, 7.74, 4.72], [8.1, 6.43, 10.88], [1.92, 4.45, 7.81], [1.92, 9.45, 3.02], [3.76, 4.36, 3.53], [11.08, 9.77, 10.9], [2.8, 0.39, 7.89], [10.93, 5.27, 3.8]]}}, "density": {"method": "The volume that VASP's r²SCAN+rVV10 gave after the learned potential's quench.", "known_error": "It was 4% from the measured density (root mean square) in 45 oxide glasses and dense films.", "g_per_cm3": 4.21}, "thermal_conductivity": {"method": "Calculated by the harmonic theory of Allen and Feldman, in r²SCAN+rVV10 without spin, by our plane-wave PAW DFT code. That relaxed the cell's atoms again at its volume, to 0.003 eV/Å, and found its force constants by perturbation theory, at 500 eV and Γ. They were interpolated to 4×4×4 wavevectors, with the long-ranged forces of the Born charges. A mode's diffusivity sums its couplings to the others by the heat flux, and we gave that sum's delta function a Gaussian's standard deviation of 1.3 meV, which is four spacings of the lower half of the modes. The modes have Bose–Einstein statistics, and the structure is frozen at every temperature. Anharmonicity, the long free paths of sound waves, any electrons' heat and a film's interfaces are left out.", "known_error": "It usually reads low, and it failed its check on films. For about 55 bulk oxide glasses at room temperature, it gave a median 0.8 of the measured value, and 0.65 to 1.1 for eight in ten. About a quarter of those were measured as diffusivities, which we multiplied by our own heat capacities. For 19 oxide and nitride films the median was 0.8 too, but that range was 0.5 to 1.6, and it predicted the changes between one laboratory's films no better than assuming none. In–Zn and In–Ga–Zn oxides read 0.45 to 0.75, and no oxide of Hf or Zr could be checked. Other temperatures are nearly unchecked, and the cold values can be much lower still, as Si₃N₄'s was at 100 K.", "at_300_k_w_per_m_k": 0.705, "along_x_y_and_z_at_300_k_w_per_m_k": [0.77, 0.694, 0.652], "by_temperature_w_per_m_k": {"100 K": 0.354, "150 K": 0.487, "200 K": 0.583, "250 K": 0.653, "300 K": 0.705, "400 K": 0.776, "500 K": 0.819, "600 K": 0.847}}, "dielectric_response": {"method": "Perturbation theory in r²SCAN+rVV10 by our DFT code, on a shifted 2×2×2 mesh, with the ions' part from the harmonic modes at Γ. One soft mode can dominate that part in a cell.", "known_error": "These weren't themselves checked against measurements. In 356 oxide cells both constants were a median 2% above those of a method in VASP, whose static constant erred by about 25% against measured oxides. That one was 1.6 to 1.8 times too high for five of nine films with much La or Zr, and only 0.4 to 0.6 of the four highest measured constants, those of Nb₂O₅, SrTa₂O₆, LaLuO₃ and a bismuth borate.", "electronic_dielectric_constant": 3.36, "static_dielectric_constant": 12.8, "mean_born_charges_e": {"Al": 2.79, "La": 4.0, "N": -2.4, "O": -2.01, "Si": 3.18}}, "run_times": ["r²SCAN+rVV10 relaxation, perturbation theory with a field and Allen–Feldman sums in our DFT code (103 atoms): 523 s on 16 vCPUs (AMD EPYC)."]}